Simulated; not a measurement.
{"formula": "Mg4PdGa3", "space_group": "P4/mmm", "property": "relaxed structure and formation energy", "method": {"name": "r²SCAN", "program": "dft", "known_error": "On alloys and other crystals with few anions or none in our tests, it missed measured formation enthalpies by 0.05 eV per atom and volumes by 1.5% on average. Its competing phases and elements may have used any of our builds. Put on one zero, their energies agreed within 0.13 meV per atom in nine of ten, but about one magnetic run in fifty ended in another state."}, "notes": ["A learned potential took the relaxation's first steps, and DFT finished it. No distortion of lower symmetry was looked for, except any that an order of spins or orbitals brings, so the crystal may be unstable against one.", "The hull is built from a list of measured and predicted phases of these elements, in the same method. Most of those were relaxed by a learned potential and then loosely by DFT, which in a few left the potential's cell as it was.", "In our tests the cohesive energies of 22 transition metals missed by 0.4 eV per atom on average, and a compound carries its elements' errors in proportion.", "The states at the Fermi level are averaged over about 0.1 eV.", "A label such as Ga1 counts that element's sites, in the structure's order.", "The formation energy is relative to hcp Mg, fcc Pd (ferromagnetic in r²SCAN, unlike the real metal; the moments lower that metal by about 10 meV per Pd atom) and α-Ga."], "values": {"formation_energy_eV_per_atom": -0.276, "energy_above_hull_meV_per_atom": 63, "cohesive_energy_eV_per_atom": 2.71, "band_gap_eV": 0.0, "states_at_fermi_level_per_eV_per_atom": 0.34, "unenhanced_sommerfeld_coefficient_mJ_per_K2_per_mol_of_atoms": 0.79, "density_g_per_cm3": 4.86, "volume_Å3_per_atom": 17.64, "magnetic_order": "none", "dimensions_of_bonding": 3, "is_polar": false, "nearest_neighbours_Å": {"Mg–Ga": 2.8, "Mg–Pd": 2.8}, "neighbours": {"Mg": "2 Pd at 2.80 Å, 6 Ga (2 at 2.80 and 4 at 2.88 Å) and 5 Mg (1 at 3.15 and 4 at 3.27 Å)", "Pd": "8 Mg at 2.80 Å and 6 Ga (4 at 3.27 and 2 at 3.30 Å)", "Ga1": "8 Mg at 2.88 Å, 4 Ga at 3.27 Å and 2 Pd at 3.30 Å", "Ga2": "8 Mg at 2.80 Å, 4 Pd at 3.27 Å and 2 Ga at 3.30 Å", "Ga3": "8 Mg at 2.88 Å and 6 Ga (4 at 3.27 and 2 at 3.30 Å)"}, "lowest_mixture_of_other_formulas": [{"formula": "MgGa", "space_group": "Cmcm", "share_of_atoms": 0.5, "formation_energy_eV_per_atom": -0.173, "structure_is_by_analogy": true}, {"formula": "Mg2PdGa", "space_group": "P6_3/mmc", "share_of_atoms": 0.5, "formation_energy_eV_per_atom": -0.504, "structure_is_from": "OQMD"}], "energy_above_that_mixture_meV_per_atom": 63}, "structure": {"cell": {"a": 4.627, "c": 6.59}, "sites": [["Mg", "4i", 0, 0.5, 0.2391], ["Pd", "1a", 0, 0, 0], ["Ga", "1b", 0, 0, 0.5], ["Ga", "1c", 0.5, 0.5, 0], ["Ga", "1d", 0.5, 0.5, 0.5]], "relaxed_in": "r²SCAN", "before_relaxation": {"source": "a calculated one from the Alexandria database", "space_group": "P4/mmm", "cell": {"a": 4.533, "c": 7.119}, "sites": [["Mg", "4i", 0, 0.5, 0.2388], ["Pd", "1a", 0, 0, 0], ["Ga", "1b", 0, 0, 0.5], ["Ga", "1c", 0.5, 0.5, 0], ["Ga", "1d", 0.5, 0.5, 0.5]]}}, "notes_on_the_results": {"notes": ["Another structure of this formula, one from Alexandria in space group Pmm2, lies 31 meV per atom below the crystal. That structure has a formation energy of −0.307 eV per atom and 18.4 Å³ per atom, and is listed with 8 atoms in its primitive cell. On its own mesh of k-points, that structure's gap is zero in r²SCAN.", "No moments survive from a start with parallel spins."]}, "run_times": {"relaxation_and_ground_state": ["The learned potential PET-MAD, first guess at the structure, which DFT may not use (8 atoms): 11 s on 4 vCPUs (Intel Xeon).", "r²SCAN single point, 4 runs (8 atoms): from 8 s (216 k-points, light settings) to 14 s (640 k-points) on 4 vCPUs (Intel Xeon), summing to 46 s.", "r²SCAN relaxation (8 atoms, 294 k-points, 5 steps): 14 s on 4 vCPUs (Intel Xeon).", "r²SCAN relaxation (8 atoms, 640 k-points, 7 steps): 15 s on 16 vCPUs (Intel Xeon).", "r²SCAN single point with band energies (8 atoms, 288 k-points, bands at 157 k-points): 16 s on 4 vCPUs (Intel Xeon).", "Together these used 9.8 vCPU-minutes."]}}